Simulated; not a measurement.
{"material": "amorphous SiO₂/largely crystalline HfO₂ with an oxide layer of 75% Ta and 25% Al", "family": "dipole layers between amorphous silica and largely crystalline hafnia", "design": {"dopant": "Al", "codopant": "Ta", "share": 75}, "added_cations_1e14_per_cm2": {"Al": 1.81, "Ta": 5.44}, "method": "Learned potentials made this structure. NEP89 quenched the two films, and PET-MAD relaxed them, and then, with every mass set to 25 u, melted the middle of the stack at 5000 K, held it at 3200 K for 4.5 ps, cooled it to 1400 K in 9 ps and then to 100 K, and relaxed it. r²SCAN at 500 eV (PAW, Γ point, dipole correction) then relaxed it for up to 12 steps, towards 0.12 eV/Å. Atoms tagged 0 stayed where the potentials put them, and those tagged 2 moved as one body. The undoped stacks' and crystalline oxides' values were calculated beforehand in the DFT code, with the same PAW files. A threshold shift is the vacuum step of a blank, which is the same stack with a layer of HfO₂, less this stack's.", "check_against_measurements": "This method missed its check: for six elements, differences between mean shifts were 0.32 V off, where 0.25 was allowed and predicting no change gives 0.44. That supports a large change's direction, and not its size. The other quantities are unchecked. Measured with Al alone, in other stacks: +40 mV for each 10¹⁴/cm² (Suarez-Segovia et al., IEEE Electron Device Letters), and +0.12 V for 0.56 nm of its oxide (Zheng et al., IEEE Transactions on Electron Devices, 2022).", "limits": "There is no silicon channel, gate metal or fixed charge, and the layer was put at the interface by hand. The potentials have no explicit long-range electrostatics. PET-MAD's energies favour large dipoles more than r²SCAN's do, so it probably exaggerates differences between layers. The slab's free faces can set its gap. The melt's height is fixed by an assumed volume for each oxide, which the added thickness mostly repeats.", "note": "This is one small glass. Its step scatters from glass to glass by 0.6 to 1.2 V, depending on the layer, so only the mean of many is a prediction. A state's shares are as the DFT code divides it among the atoms, and another division would give other shares.", "zero_of_the_shifts": "The blank only adds HfO₂ to HfO₂, which should shift nothing, yet its vacuum step lies 0.26 ± 0.05 V from that of the stack with no layer, for an unknown cause. So the zero of these shifts is unsure by about that much, and those from the blank were mostly more negative than the measured ones.", "threshold_shift_of_all_cells_V": {"mean": 0.017, "standard_error": 0.079, "cells": 126, "mean_from_the_stack_with_no_layer": 0.278}, "r2SCAN": {"vacuum_step_hafnia_less_silica_eV": -0.431, "slab_gap_eV": 3.317, "highest_filled_state_shares": {"O": 0.96, "Si": 0.0, "Hf": 0.04, "Ta": 0.0, "Al": 0.0}, "lowest_empty_state_shares": {"O": 0.36, "Si": 0.01, "Hf": 0.06, "Ta": 0.56, "Al": 0.01}, "threshold_shift_V": -1.139, "largest_force_left_eV_per_angstrom": 0.106, "dopants": {"Al": {"effective_coordination_number": 4.39, "oxygen_bond_angstrom": 1.809, "share_of_its_oxygens_on_Si": 0.33, "share_of_its_oxygens_on_Hf": 0.56}, "Ta": {"effective_coordination_number": 4.61, "oxygen_bond_angstrom": 1.909, "share_of_its_oxygens_on_Si": 0.37, "share_of_its_oxygens_on_Hf": 0.56}}, "Si_O_Si_bridges": 41, "oxygens_on_one_Si": 14, "O_O_bonds": 0}, "structure_from_the_learned_potentials": {"cell_angstrom": [10.5, 10.5, 29.0], "elements": "O Si Si O O Si Si O O Si O O O O O O Si Si O O O O O Si O O O O O Si O O Si Si Si O O O O O Si O Si O O Si O Si O O O O O O Si Si Si O Si O Si O O O O O Si Si Si O O O O O O O Hf O O Hf Hf O Hf O Hf O O Hf O O O Hf O O Hf O Hf O O Hf O O O O Hf O O O Hf Hf O O O Hf O Hf O Hf O O O Hf O Hf O Hf O O O Hf O O Hf O O Hf O Hf O O O Hf O O Ta Ta O O O O O Ta O O O O Al O O O O Ta O Al O Ta O O O Ta", "tags": "01110110100100100000110011110000010110001101001101000110001101001101100012212112121121211212222111121122221221122221211121122112121112212211212211111111111111111111111111", "positions_angstrom": [[3.617, 1.126, 7.159], [2.97, 2.338, 11.38], [7.34, 0.747, 11.25], [7.487, 0.766, 9.627], [2.63, 7.328, 5.332], [6.704, 4.762, 10.629], [4.579, 0.163, 12.718], [6.095, 4.151, 5.569], [8.848, 4.779, 18.416], [1.507, 3.139, 5.955], [9.418, 0.23, 5.786], [1.85, 8.253, 9.727], [2.141, 4.634, 5.716], [0.182, 6.115, 5.778], [6.226, 3.319, 9.987], [10.441, 2.784, 5.622], [6.279, 2.517, 5.759], [1.749, 6.162, 6.108], [7.219, 9.412, 6.637], [8.988, 1.961, 7.709], [4.133, 9.133, 13.1], [10.018, 1.268, 10.026], [2.459, 2.173, 5.058], [8.832, 9.543, 6.738], [8.167, 5.402, 10.42], [4.656, 8.072, 10.98], [0.237, 8.93, 11.775], [2.314, 7.329, 12.082], [9.32, 8.074, 6.342], [2.61, 7.685, 8.428], [4.846, 8.746, 6.099], [6.202, 2.205, 7.358], [6.778, 5.261, 6.559], [7.273, 8.949, 15.23], [9.443, 6.507, 6.714], [3.731, 3.583, 12.107], [5.81, 0.476, 11.706], [1.699, 2.822, 7.55], [9.465, 6.393, 8.345], [7.808, 2.2, 5.307], [1.088, 7.756, 11.074], [5.757, 5.98, 10.249], [3.26, 8.761, 5.875], [0.116, 6.508, 10.711], [5.09, 1.649, 5.043], [9.194, 1.832, 6.084], [3.004, 1.913, 9.783], [3.865, 7.717, 12.358], [9.324, 9.931, 8.237], [10.168, 4.032, 9.939], [3.969, 6.852, 8.741], [2.619, 8.9, 7.353], [6.53, 4.688, 8.059], [1.426, 2.718, 11.65], [4.81, 0.328, 15.671], [3.077, 2.262, 8.186], [6.088, 8.315, 7.005], [6.265, 6.781, 6.515], [9.648, 5.583, 9.784], [3.305, 0.945, 12.137], [3.602, 1.123, 5.528], [5.003, 0.783, 14.151], [8.343, 5.433, 6.215], [1.749, 6.509, 7.716], [8.203, 9.986, 11.799], [8.011, 10.099, 14.393], [5.746, 3.326, 8.436], [8.942, 0.857, 8.9], [5.192, 7.338, 9.655], [5.972, 8.356, 8.638], [3.092, 10.142, 5.025], [4.138, 3.494, 8.286], [7.466, 3.192, 16.73], [0.411, 7.974, 21.951], [0.46, 9.726, 23.906], [4.31, 9.356, 18.32], [1.826, 9.724, 22.431], [9.743, 3.777, 15.496], [2.403, 7.89, 18.126], [7.075, 2.717, 22.45], [4.6, 7.356, 18.125], [5.663, 0.972, 21.961], [7.77, 1.322, 16.058], [7.821, 0.677, 18.126], [9.666, 4.468, 23.542], [9.72, 9.462, 20.062], [8.518, 9.721, 23.971], [5.363, 3.623, 16.976], [6.119, 4.063, 18.845], [8.186, 4.467, 22.163], [3.685, 3.698, 17.845], [7.075, 6.218, 22.449], [3.261, 9.722, 23.966], [8.52, 6.221, 23.971], [1.826, 2.723, 22.429], [1.587, 6.271, 20.258], [1.003, 8.074, 19.65], [2.481, 0.747, 18.061], [2.321, 2.82, 20.236], [7.078, 9.719, 22.445], [6.527, 8.125, 18.555], [2.036, 9.756, 20.309], [5.705, 2.717, 23.922], [5.659, 4.467, 21.963], [1.824, 6.224, 22.431], [2.941, 7.974, 22.147], [7.529, 6.231, 20.35], [8.189, 7.969, 22.158], [9.665, 7.97, 23.541], [2.585, 4.661, 19.249], [6.526, 4.448, 12.216], [5.66, 7.963, 21.963], [8.519, 2.717, 23.975], [9.667, 0.971, 23.54], [5.705, 6.216, 23.922], [8.967, 0.831, 19.954], [0.409, 4.472, 21.95], [3.102, 1.017, 19.894], [2.13, 4.854, 14.414], [8.228, 8.25, 16.318], [0.462, 2.723, 23.907], [6.082, 10.281, 18.665], [4.115, 5.938, 19.298], [4.408, 4.471, 23.544], [5.704, 9.72, 23.912], [8.475, 4.985, 16.415], [9.808, 7.574, 18.503], [2.943, 0.972, 22.145], [7.906, 2.623, 20.373], [4.408, 7.97, 23.544], [6.363, 5.63, 16.734], [7.513, 5.223, 14.54], [8.204, 8.044, 19.702], [2.939, 4.476, 22.147], [0.461, 6.221, 23.908], [0.676, 1.214, 17.175], [0.414, 0.977, 21.949], [4.409, 0.97, 23.542], [1.549, 2.65, 16.115], [4.987, 1.152, 19.471], [8.192, 0.97, 22.155], [10.201, 8.116, 16.345], [3.262, 2.722, 23.958], [3.262, 6.224, 23.963], [9.665, 9.898, 13.036], [1.028, 4.417, 15.867], [6.212, 9.916, 16.132], [8.044, 2.185, 11.733], [3.477, 10.029, 15.905], [10.33, 1.676, 18.867], [6.496, 7.822, 14.391], [5.626, 6.216, 15.029], [7.353, 2.276, 14.309], [1.409, 4.924, 17.645], [7.237, 9.857, 20.294], [5.315, 1.585, 16.592], [3.616, 4.644, 13.498], [0.889, 9.622, 17.056], [9.623, 0.986, 16.002], [9.584, 3.959, 12.684], [10.25, 1.097, 12.862], [10.129, 2.654, 11.328], [4.369, 6.377, 13.254], [2.701, 9.56, 17.426], [10.223, 6.15, 16.017], [7.852, 3.72, 13.328], [4.807, 4.416, 14.9], [10.329, 8.824, 14.501], [4.404, 7.079, 16.122], [7.642, 4.39, 19.726]]}, "structure_after_r2SCAN": {"cell_angstrom": [10.5, 10.5, 29.0], "elements": "O Si Si O O Si Si O O Si O O O O O O Si Si O O O O O Si O O O O O Si O O Si Si Si O O O O O Si O Si O O Si O Si O O O O O O Si Si Si O Si O Si O O O O O Si Si Si O O O O O O O Hf O O Hf Hf O Hf O Hf O O Hf O O O Hf O O Hf O Hf O O Hf O O O O Hf O O O Hf Hf O O O Hf O Hf O Hf O O O Hf O Hf O Hf O O O Hf O O Hf O O Hf O Hf O O O Hf O O Ta Ta O O O O O Ta O O O O Al O O O O Ta O Al O Ta O O O Ta", "tags": "01110110100100100000110011110000010110001101001101000110001101001101100012212112121121211212222111121122221221122221211121122112121112212211212211111111111111111111111111", "positions_angstrom": [[3.617, 1.126, 7.159], [3.06, 2.403, 11.363], [7.414, 0.809, 11.261], [7.538, 0.788, 9.637], [2.63, 7.328, 5.332], [6.711, 4.776, 10.617], [4.664, 0.25, 12.72], [6.095, 4.151, 5.569], [9.052, 5.002, 18.336], [1.507, 3.139, 5.955], [9.418, 0.23, 5.786], [1.856, 8.258, 9.72], [2.141, 4.634, 5.716], [0.182, 6.115, 5.778], [6.225, 3.33, 9.986], [10.441, 2.784, 5.622], [6.279, 2.517, 5.759], [1.749, 6.162, 6.108], [7.219, 9.412, 6.637], [8.988, 1.961, 7.709], [4.206, 9.219, 13.084], [10.087, 1.3, 9.994], [2.459, 2.173, 5.058], [8.832, 9.543, 6.738], [8.186, 5.392, 10.406], [4.673, 8.131, 10.949], [0.29, 8.979, 11.754], [2.365, 7.396, 12.088], [9.32, 8.074, 6.342], [2.61, 7.685, 8.428], [4.846, 8.746, 6.099], [6.202, 2.205, 7.358], [6.778, 5.261, 6.559], [7.456, 9.085, 15.223], [9.443, 6.507, 6.714], [3.84, 3.655, 12.06], [5.875, 0.538, 11.68], [1.699, 2.822, 7.55], [9.465, 6.393, 8.345], [7.808, 2.2, 5.307], [1.119, 7.779, 11.082], [5.764, 5.997, 10.246], [3.26, 8.761, 5.875], [0.124, 6.544, 10.726], [5.09, 1.649, 5.043], [9.194, 1.832, 6.084], [3.06, 1.899, 9.781], [3.916, 7.805, 12.346], [9.324, 9.931, 8.237], [10.221, 4.072, 9.892], [3.969, 6.852, 8.741], [2.619, 8.9, 7.353], [6.53, 4.688, 8.059], [1.523, 2.822, 11.584], [5.015, 0.468, 15.657], [3.077, 2.262, 8.186], [6.088, 8.315, 7.005], [6.265, 6.781, 6.515], [9.674, 5.606, 9.786], [3.377, 1.034, 12.17], [3.602, 1.123, 5.528], [5.168, 0.882, 14.12], [8.343, 5.433, 6.215], [1.749, 6.509, 7.716], [8.291, 10.072, 11.834], [8.191, 10.246, 14.397], [5.746, 3.326, 8.436], [8.983, 0.866, 8.904], [5.192, 7.349, 9.65], [5.972, 8.356, 8.638], [3.092, 10.142, 5.025], [4.138, 3.494, 8.286], [7.697, 3.363, 16.655], [0.79, 8.242, 21.9], [0.839, 9.993, 23.855], [4.529, 9.62, 18.319], [2.205, 9.991, 22.38], [9.963, 3.958, 15.455], [2.641, 8.122, 18.095], [7.454, 2.984, 22.399], [4.818, 7.612, 18.08], [6.042, 1.239, 21.91], [8.004, 1.485, 16.035], [8.057, 0.865, 18.065], [10.045, 4.735, 23.491], [9.996, 9.724, 20.007], [8.898, 9.989, 23.92], [5.589, 3.785, 16.938], [6.372, 4.272, 18.782], [8.565, 4.734, 22.112], [3.929, 3.889, 17.815], [7.454, 6.485, 22.398], [3.64, 9.989, 23.915], [8.899, 6.488, 23.92], [2.204, 2.99, 22.378], [1.889, 6.53, 20.214], [1.256, 8.332, 19.649], [2.701, 1.001, 17.997], [2.594, 3.087, 20.189], [7.457, 9.986, 22.394], [6.748, 8.37, 18.538], [2.338, 9.996, 20.253], [6.084, 2.984, 23.871], [6.038, 4.734, 21.912], [2.204, 6.491, 22.38], [3.32, 8.242, 22.096], [7.829, 6.49, 20.292], [8.568, 8.236, 22.107], [10.044, 8.237, 23.49], [2.83, 4.913, 19.187], [6.549, 4.498, 12.21], [6.039, 8.23, 21.912], [8.898, 2.984, 23.924], [10.046, 1.238, 23.489], [6.084, 6.483, 23.871], [9.238, 1.08, 19.891], [0.788, 4.74, 21.899], [3.346, 1.284, 19.82], [2.32, 5.02, 14.325], [8.44, 8.402, 16.298], [0.841, 2.99, 23.856], [6.306, 10.526, 18.664], [4.381, 6.172, 19.226], [4.787, 4.738, 23.492], [6.083, 9.987, 23.861], [8.678, 5.163, 16.341], [10.05, 7.807, 18.478], [3.322, 1.239, 22.094], [8.203, 2.876, 20.3], [4.787, 8.238, 23.492], [6.565, 5.784, 16.649], [7.685, 5.354, 14.457], [8.45, 8.299, 19.655], [3.318, 4.743, 22.096], [0.84, 6.488, 23.857], [0.898, 1.419, 17.087], [0.793, 1.244, 21.898], [4.788, 1.237, 23.491], [1.785, 2.861, 16.052], [5.238, 1.43, 19.448], [8.571, 1.237, 22.104], [10.415, 8.29, 16.354], [3.641, 2.99, 23.907], [3.641, 6.492, 23.912], [9.798, 10.008, 13.032], [1.244, 4.622, 15.803], [6.385, 10.028, 16.108], [8.121, 2.258, 11.696], [3.669, 10.19, 15.887], [10.562, 1.933, 18.763], [6.71, 7.958, 14.352], [5.796, 6.365, 14.972], [7.49, 2.41, 14.288], [1.683, 5.169, 17.562], [7.523, 10.122, 20.25], [5.543, 1.726, 16.563], [3.809, 4.739, 13.444], [1.098, 9.832, 17.029], [9.853, 1.179, 15.902], [9.69, 4.029, 12.627], [10.38, 1.203, 12.811], [10.219, 2.703, 11.295], [4.504, 6.492, 13.209], [2.909, 9.794, 17.425], [10.428, 6.339, 15.965], [7.953, 3.83, 13.274], [4.991, 4.55, 14.85], [10.514, 8.991, 14.498], [4.614, 7.26, 16.078], [7.874, 4.64, 19.679]]}, "run_times": ["melt and quench of 2 cells with the learned potential PET-MAD, 64 runs (170 atoms): 2,696 to 5,265 s each on 4 vCPUs (AMD EPYC, Intel Xeon).", "r²SCAN relaxation, 128 runs (170 atoms): 122 to 1,030 s each on 16 vCPUs (AMD EPYC, Intel Xeon).", "HSE06 single point, 4 runs (170 atoms): 577 to 1,175 s each on 16 vCPUs (Intel Xeon)."]}